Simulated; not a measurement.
{"material": "amorphous LaYO₃ on GaN", "family": "amorphous insulators on GaN and silicon carbide", "design": {"channel": "GaN", "host": "Y", "guest": "La", "share": 0.5, "nitrogen": 0}, "what": "one periodic stack of amorphous LaYO₃ and GaN(0001), with two interfaces", "formula": "Ga120La20Y20H18N120O69", "method": "Quenched from the melt with the learned potential PET-MAD, and partly relaxed in r²SCAN with the channel's inner planes held. The barriers use this stack's line-up, HSE06 edges for the channel, and dielectric-dependent PBE0 edges for the vibrating glass. The channel is two mirrored halves, whose backs are capped with hydrogen and face each other across a gap.", "check_against_measurements": {"summary": "Barriers for holes were compared with 18 photoemission values from three groups, mostly of simple oxides on GaN. A change of insulator within one group's values was 0.63 eV off, against 1.03 eV for predicting no change, but among the metal oxides alone it was hardly better than predicting no change. Barriers for electrons failed the same check (1.6 eV off, no better than no change), and oxynitrides, the interface's own dipole and the other properties are unchecked.", "properties": {"barrier for holes": {"bar": "missed, with an error in a change of 0.63 eV, where 0.5 was allowed and predicting no change gives 1.03", "least_change_taken_as_resolved": "0.65 eV"}}, "failed": {"barrier for electrons": "an error in a change of 1.63 eV, against a bar of 0.50 and 1.60 for predicting no change"}}, "caveats": ["The hybrid's gaps of these glasses can miss those of real films by about 2 eV either way. Silica's is 9.9 eV against a measured 8.9 (Afanas'ev and Stesmans, 2000), and MgO's barriers on GaN are 2.3 eV for holes and 0.1 for electrons, against a measured 1.2 and 2.8 (Supardan and colleagues, 2019)."], "caution": "Some of these results are doubtful; see the notes after them.", "against_photoemission": "This very pair wasn't compared. In the check's La₂O₃ on GaN, the barrier for holes is 0.97 eV below one group's measured value. This design may miss by another amount.", "quench_ps": 13.8, "barriers_ev": {"electrons": 1.446, "holes": 0.786}, "r2scan_gap_at_one_k_point_ev": 2.426, "largest_force_left_ev_angstrom": 0.22, "structure_from_learned_potential": {"lattice_angstrom": [[9.567, 5.524, 0.0], [-9.567, 5.524, 0.0], [0.0, 0.0, 46.566]], "sites_fractional": [["Ga", 0.0036, 0.4989, 0.6044], ["Ga", 0.1618, 0.8286, 0.6036], ["Ga", 0.005, 0.0089, 0.6018], ["Ga", 0.1703, 0.3349, 0.5921], ["Ga", 0.3302, 0.6663, 0.6015], ["Ga", 0.3359, 0.1702, 0.6036], ["Ga", 0.5011, 0.4998, 0.6002], ["Ga", 0.6735, 0.8354, 0.6037], ["Ga", 0.5004, 0.996, 0.6034], ["Ga", 0.6644, 0.3292, 0.6032], ["Ga", 0.8303, 0.6571, 0.6049], ["Ga", 0.8303, 0.1642, 0.6019], ["N", 0.1638, 0.6652, 0.5884], ["N", 0.3315, 0.999, 0.5903], ["N", 0.173, 0.1689, 0.587], ["N", 0.3354, 0.5029, 0.5866], ["N", 0.503, 0.8309, 0.5893], ["N", 0.5004, 0.3321, 0.5882], ["N", 0.6701, 0.6674, 0.589], ["N", 0.8347, 0.0007, 0.5883], ["N", 0.664, 0.1637, 0.5887], ["N", 0.835, 0.4949, 0.5895], ["N", 0.9961, 0.8329, 0.5904], ["N", 0.0005, 0.3321, 0.5884], ["Ga", 0.1658, 0.6665, 0.5468], ["Ga", 0.3332, 0.9995, 0.5477], ["Ga", 0.1677, 0.1643, 0.5451], ["Ga", 0.336, 0.5029, 0.5448], ["Ga", 0.5013, 0.8337, 0.5472], ["Ga", 0.5002, 0.3325, 0.5466], ["Ga", 0.6685, 0.6679, 0.5471], ["Ga", 0.833, 0.9996, 0.5467], ["Ga", 0.6655, 0.1663, 0.5469], ["Ga", 0.8333, 0.4996, 0.5475], ["Ga", 0.9991, 0.8323, 0.5478], ["Ga", 0.9973, 0.3336, 0.5458], ["N", 0.0, 0.5, 0.533], ["N", 0.1667, 0.8333, 0.533], ["N", 0.0, 0.0, 0.533], ["N", 0.1667, 0.3333, 0.533], ["N", 0.3333, 0.6667, 0.533], ["N", 0.3333, 0.1667, 0.533], ["N", 0.5, 0.5, 0.533], ["N", 0.6667, 0.8333, 0.533], ["N", 0.5, 0.0, 0.533], ["N", 0.6667, 0.3333, 0.533], ["N", 0.8333, 0.6667, 0.533], ["N", 0.8333, 0.1667, 0.533], ["Ga", 0.0, 0.5, 0.491], ["Ga", 0.1667, 0.8333, 0.491], ["Ga", 0.0, 0.0, 0.491], ["Ga", 0.1667, 0.3333, 0.491], ["Ga", 0.3333, 0.6667, 0.491], ["Ga", 0.3333, 0.1667, 0.491], ["Ga", 0.5, 0.5, 0.491], ["Ga", 0.6667, 0.8333, 0.491], ["Ga", 0.5, 0.0, 0.491], ["Ga", 0.6667, 0.3333, 0.491], ["Ga", 0.8333, 0.6667, 0.491], ["Ga", 0.8333, 0.1667, 0.491], ["N", 0.1667, 0.6667, 0.4772], ["N", 0.3333, 1.0, 0.4772], ["N", 0.1667, 0.1667, 0.4772], ["N", 0.3333, 0.5, 0.4772], ["N", 0.5, 0.8333, 0.4772], ["N", 0.5, 0.3333, 0.4772], ["N", 0.6667, 0.6667, 0.4772], ["N", 0.8333, 1.0, 0.4772], ["N", 0.6667, 0.1667, 0.4772], ["N", 0.8333, 0.5, 0.4772], ["N", 0.0, 0.8333, 0.4772], ["N", 1.0, 0.3333, 0.4772], ["Ga", 0.1667, 0.6667, 0.4352], ["Ga", 0.3333, 1.0, 0.4352], ["Ga", 0.1667, 0.1667, 0.4352], ["Ga", 0.3333, 0.5, 0.4352], ["Ga", 0.5, 0.8333, 0.4352], ["Ga", 0.5, 0.3333, 0.4352], ["Ga", 0.6667, 0.6667, 0.4352], ["Ga", 0.8333, 1.0, 0.4352], ["Ga", 0.6667, 0.1667, 0.4352], ["Ga", 0.8333, 0.5, 0.4352], ["Ga", 0.0, 0.8333, 0.4352], ["Ga", 1.0, 0.3333, 0.4352], ["N", 0.0, 0.5, 0.4215], ["N", 0.1667, 0.8333, 0.4215], ["N", 0.0, 0.0, 0.4215], ["N", 0.1667, 0.3333, 0.4215], ["N", 0.3333, 0.6667, 0.4215], ["N", 0.3333, 0.1667, 0.4215], ["N", 0.5, 0.5, 0.4215], ["N", 0.6667, 0.8333, 0.4215], ["N", 0.5, 0.0, 0.4215], ["N", 0.6667, 0.3333, 0.4215], ["N", 0.8333, 0.6667, 0.4215], ["N", 0.8333, 0.1667, 0.4215], ["Ga", 0.0, 0.5, 0.3794], ["Ga", 0.1667, 0.8333, 0.3794], ["Ga", 0.0, 0.0, 0.3794], ["Ga", 0.1667, 0.3333, 0.3794], ["Ga", 0.3333, 0.6667, 0.3794], ["Ga", 0.3333, 0.1667, 0.3794], ["Ga", 0.5, 0.5, 0.3794], ["Ga", 0.6667, 0.8333, 0.3794], ["Ga", 0.5, 0.0, 0.3794], ["Ga", 0.6667, 0.3333, 0.3794], ["Ga", 0.8333, 0.6667, 0.3794], ["Ga", 0.8333, 0.1667, 0.3794], ["N", 0.1667, 0.6667, 0.3657], ["N", 0.3333, 1.0, 0.3657], ["N", 0.1667, 0.1667, 0.3657], ["N", 0.3333, 0.5, 0.3657], ["N", 0.5, 0.8333, 0.3657], ["N", 0.5, 0.3333, 0.3657], ["N", 0.6667, 0.6667, 0.3657], ["N", 0.8333, 1.0, 0.3657], ["N", 0.6667, 0.1667, 0.3657], ["N", 0.8333, 0.5, 0.3657], ["N", 0.0, 0.8333, 0.3657], ["N", 1.0, 0.3333, 0.3657], ["H", 0.3333, 1.0, 0.3438], ["H", 0.1667, 0.1667, 0.3438], ["H", 0.3333, 0.5, 0.3438], ["H", 0.5, 0.8333, 0.3438], ["H", 0.6667, 0.6667, 0.3438], ["H", 0.6667, 0.1667, 0.3438], ["H", 0.8333, 0.5, 0.3438], ["H", 0.0, 0.8333, 0.3438], ["H", 1.0, 0.3333, 0.3438], ["Ga", 0.9855, 0.4908, 0.0006], ["Ga", 0.18, 0.8328, 0.9981], ["Ga", 0.0138, 0.0033, 0.0016], ["Ga", 0.1733, 0.3447, 0.0004], ["Ga", 0.3425, 0.6673, 0.9974], ["Ga", 0.3336, 0.1677, 0.9956], ["Ga", 0.5097, 0.5013, 0.9987], ["Ga", 0.6643, 0.8318, 0.0133], ["Ga", 0.5148, 0.0059, 0.9987], ["Ga", 0.6634, 0.3314, 0.9982], ["Ga", 0.8455, 0.679, 0.0028], ["Ga", 0.8428, 0.1653, 0.9999], ["N", 0.1672, 0.6587, 0.0114], ["N", 0.3433, 0.004, 0.0114], ["N", 0.1734, 0.1753, 0.0134], ["N", 0.3461, 0.5065, 0.0133], ["N", 0.4982, 0.8344, 0.0153], ["N", 0.4984, 0.3305, 0.0127], ["N", 0.6718, 0.6679, 0.0156], ["N", 0.8386, 0.9968, 0.0147], ["N", 0.6778, 0.1728, 0.0132], ["N", 0.826, 0.5016, 0.0144], ["N", 0.0176, 0.8393, 0.0151], ["N", 0.0014, 0.3336, 0.0145], ["Ga", 0.1664, 0.6656, 0.0545], ["Ga", 0.3342, 0.0014, 0.0543], ["Ga", 0.1695, 0.1691, 0.0553], ["Ga", 0.3355, 0.5014, 0.0552], ["Ga", 0.495, 0.8333, 0.0573], ["Ga", 0.4992, 0.3319, 0.0547], ["Ga", 0.6666, 0.6624, 0.0576], ["Ga", 0.8378, 0.0036, 0.0573], ["Ga", 0.6681, 0.1681, 0.0552], ["Ga", 0.8318, 0.4989, 0.056], ["Ga", 0.0032, 0.8344, 0.0564], ["Ga", 0.0006, 0.3338, 0.056], ["N", 0.0, 0.5, 0.0695], ["N", 0.1667, 0.8333, 0.0695], ["N", 0.0, 0.0, 0.0695], ["N", 0.1667, 0.3333, 0.0695], ["N", 0.3333, 0.6667, 0.0695], ["N", 0.3333, 0.1667, 0.0695], ["N", 0.5, 0.5, 0.0695], ["N", 0.6667, 0.8333, 0.0695], ["N", 0.5, 0.0, 0.0695], ["N", 0.6667, 0.3333, 0.0695], ["N", 0.8333, 0.6667, 0.0695], ["N", 0.8333, 0.1667, 0.0695], ["Ga", 0.0, 0.5, 0.1115], ["Ga", 0.1667, 0.8333, 0.1115], ["Ga", 0.0, 0.0, 0.1115], ["Ga", 0.1667, 0.3333, 0.1115], ["Ga", 0.3333, 0.6667, 0.1115], ["Ga", 0.3333, 0.1667, 0.1115], ["Ga", 0.5, 0.5, 0.1115], ["Ga", 0.6667, 0.8333, 0.1115], ["Ga", 0.5, 0.0, 0.1115], ["Ga", 0.6667, 0.3333, 0.1115], ["Ga", 0.8333, 0.6667, 0.1115], ["Ga", 0.8333, 0.1667, 0.1115], ["N", 0.1667, 0.6667, 0.1253], ["N", 0.3333, 1.0, 0.1253], ["N", 0.1667, 0.1667, 0.1253], ["N", 0.3333, 0.5, 0.1253], ["N", 0.5, 0.8333, 0.1253], ["N", 0.5, 0.3333, 0.1253], ["N", 0.6667, 0.6667, 0.1253], ["N", 0.8333, 1.0, 0.1253], ["N", 0.6667, 0.1667, 0.1253], ["N", 0.8333, 0.5, 0.1253], ["N", 0.0, 0.8333, 0.1253], ["N", 1.0, 0.3333, 0.1253], ["Ga", 0.1667, 0.6667, 0.1673], ["Ga", 0.3333, 1.0, 0.1673], ["Ga", 0.1667, 0.1667, 0.1673], ["Ga", 0.3333, 0.5, 0.1673], ["Ga", 0.5, 0.8333, 0.1673], ["Ga", 0.5, 0.3333, 0.1673], ["Ga", 0.6667, 0.6667, 0.1673], ["Ga", 0.8333, 1.0, 0.1673], ["Ga", 0.6667, 0.1667, 0.1673], ["Ga", 0.8333, 0.5, 0.1673], ["Ga", 0.0, 0.8333, 0.1673], ["Ga", 1.0, 0.3333, 0.1673], ["N", 0.0, 0.5, 0.1811], ["N", 0.1667, 0.8333, 0.1811], ["N", 0.0, 0.0, 0.1811], ["N", 0.1667, 0.3333, 0.1811], ["N", 0.3333, 0.6667, 0.1811], ["N", 0.3333, 0.1667, 0.1811], ["N", 0.5, 0.5, 0.1811], ["N", 0.6667, 0.8333, 0.1811], ["N", 0.5, 0.0, 0.1811], ["N", 0.6667, 0.3333, 0.1811], ["N", 0.8333, 0.6667, 0.1811], ["N", 0.8333, 0.1667, 0.1811], ["Ga", 0.0, 0.5, 0.2231], ["Ga", 0.1667, 0.8333, 0.2231], ["Ga", 0.0, 0.0, 0.2231], ["Ga", 0.1667, 0.3333, 0.2231], ["Ga", 0.3333, 0.6667, 0.2231], ["Ga", 0.3333, 0.1667, 0.2231], ["Ga", 0.5, 0.5, 0.2231], ["Ga", 0.6667, 0.8333, 0.2231], ["Ga", 0.5, 0.0, 0.2231], ["Ga", 0.6667, 0.3333, 0.2231], ["Ga", 0.8333, 0.6667, 0.2231], ["Ga", 0.8333, 0.1667, 0.2231], ["N", 0.1667, 0.6667, 0.2368], ["N", 0.3333, 1.0, 0.2368], ["N", 0.1667, 0.1667, 0.2368], ["N", 0.3333, 0.5, 0.2368], ["N", 0.5, 0.8333, 0.2368], ["N", 0.5, 0.3333, 0.2368], ["N", 0.6667, 0.6667, 0.2368], ["N", 0.8333, 1.0, 0.2368], ["N", 0.6667, 0.1667, 0.2368], ["N", 0.8333, 0.5, 0.2368], ["N", 0.0, 0.8333, 0.2368], ["N", 1.0, 0.3333, 0.2368], ["H", 0.3333, 1.0, 0.2587], ["H", 0.1667, 0.1667, 0.2587], ["H", 0.3333, 0.5, 0.2587], ["H", 0.5, 0.8333, 0.2587], ["H", 0.6667, 0.6667, 0.2587], ["H", 0.6667, 0.1667, 0.2587], ["H", 0.8333, 0.5, 0.2587], ["H", 0.0, 0.8333, 0.2587], ["H", 1.0, 0.3333, 0.2587], ["O", 0.8654, 0.1372, 0.9613], ["O", 0.7647, 0.121, 0.8643], ["Y", 0.8918, 0.5152, 0.7996], ["La", 0.5936, 0.2492, 0.7408], ["Y", 0.5025, 0.3614, 0.6679], ["Y", 0.3594, 0.5629, 0.7264], ["O", 0.962, 0.1914, 0.7533], ["O", 0.5071, 0.3877, 0.7568], ["La", 0.7545, 0.2181, 0.9331], ["La", 0.6833, 0.0573, 0.6776], ["Y", 0.996, 0.396, 0.7336], ["O", 0.495, 0.1058, 0.6971], ["O", 0.9751, 0.6472, 0.9123], ["O", 0.3672, 0.9038, 0.849], ["O", 0.314, 0.6433, 0.6401], ["O", 0.4802, 0.6806, 0.8128], ["O", 0.0888, 0.7282, 0.8137], ["O", 0.8252, 0.6359, 0.6443], ["O", 0.9087, 0.5102, 0.8539], ["Y", 0.8218, 0.1684, 0.7891], ["La", 0.2372, 0.2001, 0.7712], ["O", 0.8298, 0.6387, 0.7666], ["O", 0.0149, 0.4824, 0.6437], ["La", 0.4366, 0.7353, 0.8595], ["La", 0.5563, 0.1295, 0.8583], ["La", 0.9142, 0.8555, 0.6653], ["O", 0.6906, 0.8399, 0.6444], ["O", 0.2021, 0.8215, 0.9581], ["O", 0.2269, 0.5325, 0.8498], ["O", 0.0141, 0.0016, 0.9624], ["O", 0.6351, 0.313, 0.958], ["O", 0.565, 0.5299, 0.9607], ["La", 0.4843, 0.5976, 0.9231], ["Y", 0.7689, 0.5371, 0.9392], ["La", 0.1095, 0.2136, 0.9312], ["O", 0.6467, 0.3252, 0.6425], ["O", 0.0573, 0.5795, 0.7622], ["O", 0.4796, 0.4963, 0.6388], ["Y", 0.4948, 0.6732, 0.6621], ["La", 0.7884, 0.9224, 0.8752], ["O", 0.1854, 0.9303, 0.8961], ["O", 0.1764, 0.3926, 0.9625], ["O", 0.7365, 0.6996, 0.9128], ["O", 0.285, 0.6998, 0.9], ["O", 0.5873, 0.0394, 0.8036], ["Y", 0.3296, 0.0002, 0.6634], ["Y", 0.0561, 0.8585, 0.9335], ["O", 0.5922, 0.8547, 0.9076], ["O", 0.3389, 0.3673, 0.8077], ["Y", 0.4538, 0.2463, 0.9203], ["O", 0.5429, 0.6, 0.8695], ["O", 0.3522, 0.7748, 0.7703], ["O", 0.8499, 0.279, 0.6954], ["Y", 0.6715, 0.5854, 0.7289], ["Y", 0.7527, 0.5829, 0.8695], ["O", 0.0437, 0.949, 0.7565], ["La", 0.0354, 0.2551, 0.6668], ["O", 0.2035, 0.8539, 0.7017], ["O", 0.9188, 0.4602, 0.9626], ["O", 0.9252, 0.9907, 0.912], ["Y", 0.5777, 0.8486, 0.7807], ["Y", 0.414, 0.8862, 0.9297], ["Y", 0.1735, 0.6532, 0.6739], ["O", 0.5258, 0.0956, 0.9075], ["La", 0.1252, 0.5558, 0.9375], ["O", 0.3941, 0.7389, 0.6971], ["O", 0.7939, 0.328, 0.7669], ["O", 0.8982, 0.0451, 0.6916], ["Y", 0.8685, 0.9808, 0.7368], ["Y", 0.5465, 0.5295, 0.7941], ["O", 0.3704, 0.0783, 0.7607], ["O", 0.3417, 0.3656, 0.9097], ["O", 0.0312, 0.0587, 0.6398], ["O", 0.1014, 0.197, 0.8678], ["La", 0.4009, 0.9101, 0.7286], ["O", 0.4939, 0.5329, 0.6969], ["O", 0.3771, 0.6917, 0.9581], ["O", 0.1744, 0.0358, 0.813], ["O", 0.664, 0.4161, 0.7025], ["O", 0.4943, 0.9811, 0.6428], ["O", 0.9759, 0.3593, 0.8109], ["O", 0.9302, 0.8341, 0.8549], ["La", 0.7727, 0.8842, 0.949], ["O", 0.3347, 0.1798, 0.6439], ["O", 0.3883, 0.1972, 0.8671], ["O", 0.8514, 0.7757, 0.7125], ["O", 0.221, 0.4226, 0.7581], ["La", 0.3428, 0.3802, 0.8577], ["O", 0.712, 0.5431, 0.822], ["Y", 0.8314, 0.4459, 0.6704], ["La", 0.2158, 0.5453, 0.7965], ["La", 0.3145, 0.9299, 0.8011], ["O", 0.6612, 0.4047, 0.9002], ["O", 0.5586, 0.6655, 0.755], ["La", 0.9837, 0.3368, 0.8619], ["O", 0.8341, 0.1755, 0.6407], ["O", 0.8641, 0.7271, 0.9646], ["O", 0.8065, 0.9482, 0.7892], ["O", 0.1544, 0.8169, 0.6432], ["O", 0.3102, 0.1621, 0.9564], ["O", 0.984, 0.5779, 0.7031], ["O", 0.5722, 0.003, 0.9618], ["La", 0.112, 0.7148, 0.868], ["La", 0.9391, 0.8417, 0.8014], ["O", 0.1637, 0.4557, 0.6985], ["Y", 0.0179, 0.7374, 0.735], ["Y", 0.157, 0.0391, 0.8607], ["O", 0.9945, 0.3416, 0.9123], ["O", 0.648, 0.9755, 0.7373]]}, "structure_after_r2scan": {"lattice_angstrom": [[9.567, 5.524, 0.0], [-9.567, 5.524, 0.0], [0.0, 0.0, 46.566]], "sites_fractional": [["Ga", 0.0, 0.4981, 0.6045], ["Ga", 0.1591, 0.8276, 0.6031], ["Ga", 0.0028, 0.0089, 0.6023], ["Ga", 0.1682, 0.3344, 0.5931], ["Ga", 0.3267, 0.665, 0.6016], ["Ga", 0.3336, 0.1705, 0.6031], ["Ga", 0.4999, 0.5, 0.6006], ["Ga", 0.6694, 0.8344, 0.6036], ["Ga", 0.4965, 0.9957, 0.6038], ["Ga", 0.6618, 0.3291, 0.6036], ["Ga", 0.8291, 0.6588, 0.6048], ["Ga", 0.8263, 0.1625, 0.6019], ["N", 0.1609, 0.6637, 0.5882], ["N", 0.3291, 0.9989, 0.59], ["N", 0.1701, 0.1684, 0.587], ["N", 0.3335, 0.5021, 0.5869], ["N", 0.4994, 0.8306, 0.5894], ["N", 0.4989, 0.3327, 0.5881], ["N", 0.6682, 0.6674, 0.5889], ["N", 0.832, 0.9998, 0.5883], ["N", 0.6606, 0.1634, 0.5887], ["N", 0.8324, 0.495, 0.5897], ["N", 0.9945, 0.8337, 0.5901], ["N", 0.9979, 0.3311, 0.5887], ["Ga", 0.1654, 0.6664, 0.5468], ["Ga", 0.333, 0.9996, 0.5477], ["Ga", 0.1674, 0.1645, 0.5453], ["Ga", 0.3357, 0.5026, 0.5452], ["Ga", 0.5009, 0.8338, 0.5474], ["Ga", 0.5002, 0.3328, 0.5468], ["Ga", 0.6683, 0.6679, 0.5472], ["Ga", 0.8327, 0.9994, 0.5469], ["Ga", 0.6649, 0.1663, 0.5471], ["Ga", 0.833, 0.4996, 0.5477], ["Ga", 0.9987, 0.8326, 0.5478], ["Ga", 0.9973, 0.3335, 0.5461], ["N", 0.0, 0.5, 0.533], ["N", 0.1667, 0.8333, 0.533], ["N", 0.0, 0.0, 0.533], ["N", 0.1667, 0.3333, 0.533], ["N", 0.3333, 0.6667, 0.533], ["N", 0.3333, 0.1667, 0.533], ["N", 0.5, 0.5, 0.533], ["N", 0.6667, 0.8333, 0.533], ["N", 0.5, 0.0, 0.533], ["N", 0.6667, 0.3333, 0.533], ["N", 0.8333, 0.6667, 0.533], ["N", 0.8333, 0.1667, 0.533], ["Ga", 0.0, 0.5, 0.491], ["Ga", 0.1667, 0.8333, 0.491], ["Ga", 0.0, 0.0, 0.491], ["Ga", 0.1667, 0.3333, 0.491], ["Ga", 0.3333, 0.6667, 0.491], ["Ga", 0.3333, 0.1667, 0.491], ["Ga", 0.5, 0.5, 0.491], ["Ga", 0.6667, 0.8333, 0.491], ["Ga", 0.5, 0.0, 0.491], ["Ga", 0.6667, 0.3333, 0.491], ["Ga", 0.8333, 0.6667, 0.491], ["Ga", 0.8333, 0.1667, 0.491], ["N", 0.1667, 0.6667, 0.4772], ["N", 0.3333, 1.0, 0.4772], ["N", 0.1667, 0.1667, 0.4772], ["N", 0.3333, 0.5, 0.4772], ["N", 0.5, 0.8333, 0.4772], ["N", 0.5, 0.3333, 0.4772], ["N", 0.6667, 0.6667, 0.4772], ["N", 0.8333, 1.0, 0.4772], ["N", 0.6667, 0.1667, 0.4772], ["N", 0.8333, 0.5, 0.4772], ["N", 0.0, 0.8333, 0.4772], ["N", 1.0, 0.3333, 0.4772], ["Ga", 0.1667, 0.6667, 0.4352], ["Ga", 0.3333, 1.0, 0.4352], ["Ga", 0.1667, 0.1667, 0.4352], ["Ga", 0.3333, 0.5, 0.4352], ["Ga", 0.5, 0.8333, 0.4352], ["Ga", 0.5, 0.3333, 0.4352], ["Ga", 0.6667, 0.6667, 0.4352], ["Ga", 0.8333, 1.0, 0.4352], ["Ga", 0.6667, 0.1667, 0.4352], ["Ga", 0.8333, 0.5, 0.4352], ["Ga", 0.0, 0.8333, 0.4352], ["Ga", 1.0, 0.3333, 0.4352], ["N", 0.0, 0.5, 0.4215], ["N", 0.1667, 0.8333, 0.4215], ["N", 0.0, 0.0, 0.4215], ["N", 0.1667, 0.3333, 0.4215], ["N", 0.3333, 0.6667, 0.4215], ["N", 0.3333, 0.1667, 0.4215], ["N", 0.5, 0.5, 0.4215], ["N", 0.6667, 0.8333, 0.4215], ["N", 0.5, 0.0, 0.4215], ["N", 0.6667, 0.3333, 0.4215], ["N", 0.8333, 0.6667, 0.4215], ["N", 0.8333, 0.1667, 0.4215], ["Ga", 0.0, 0.5, 0.3794], ["Ga", 0.1667, 0.8333, 0.3794], ["Ga", 0.0, 0.0, 0.3794], ["Ga", 0.1667, 0.3333, 0.3794], ["Ga", 0.3333, 0.6667, 0.3794], ["Ga", 0.3333, 0.1667, 0.3794], ["Ga", 0.5, 0.5, 0.3794], ["Ga", 0.6667, 0.8333, 0.3794], ["Ga", 0.5, 0.0, 0.3794], ["Ga", 0.6667, 0.3333, 0.3794], ["Ga", 0.8333, 0.6667, 0.3794], ["Ga", 0.8333, 0.1667, 0.3794], ["N", 0.1667, 0.6667, 0.3657], ["N", 0.3333, 1.0, 0.3657], ["N", 0.1667, 0.1667, 0.3657], ["N", 0.3333, 0.5, 0.3657], ["N", 0.5, 0.8333, 0.3657], ["N", 0.5, 0.3333, 0.3657], ["N", 0.6667, 0.6667, 0.3657], ["N", 0.8333, 1.0, 0.3657], ["N", 0.6667, 0.1667, 0.3657], ["N", 0.8333, 0.5, 0.3657], ["N", 0.0, 0.8333, 0.3657], ["N", 1.0, 0.3333, 0.3657], ["H", 0.3333, 1.0, 0.3438], ["H", 0.1667, 0.1667, 0.3438], ["H", 0.3333, 0.5, 0.3438], ["H", 0.5, 0.8333, 0.3438], ["H", 0.6667, 0.6667, 0.3438], ["H", 0.6667, 0.1667, 0.3438], ["H", 0.8333, 0.5, 0.3438], ["H", 0.0, 0.8333, 0.3438], ["H", 1.0, 0.3333, 0.3438], ["Ga", 0.9844, 0.4936, 0.001], ["Ga", 0.1789, 0.8325, 0.9988], ["Ga", 0.0084, 0.0031, 0.9998], ["Ga", 0.1693, 0.3434, 0.9996], ["Ga", 0.3394, 0.6656, 0.9972], ["Ga", 0.3311, 0.1667, 0.9957], ["Ga", 0.5065, 0.5003, 0.9987], ["Ga", 0.6632, 0.8314, 0.0137], ["Ga", 0.5137, 0.0042, 0.9984], ["Ga", 0.6612, 0.3298, 0.9976], ["Ga", 0.8414, 0.6773, 0.0028], ["Ga", 0.8402, 0.1694, 0.0011], ["N", 0.1665, 0.6595, 0.0121], ["N", 0.3428, 0.0036, 0.0116], ["N", 0.1688, 0.1731, 0.0128], ["N", 0.3425, 0.5045, 0.0132], ["N", 0.4963, 0.8328, 0.0152], ["N", 0.4965, 0.3297, 0.0126], ["N", 0.6687, 0.6666, 0.0159], ["N", 0.8367, 0.9977, 0.0149], ["N", 0.6733, 0.1715, 0.0136], ["N", 0.823, 0.5008, 0.0148], ["N", 0.0154, 0.8406, 0.0143], ["N", 0.0011, 0.3368, 0.015], ["Ga", 0.1664, 0.6654, 0.0546], ["Ga", 0.3346, 0.0016, 0.0542], ["Ga", 0.1686, 0.1687, 0.0548], ["Ga", 0.3348, 0.5009, 0.0549], ["Ga", 0.4945, 0.8332, 0.0571], ["Ga", 0.4991, 0.3318, 0.0545], ["Ga", 0.6662, 0.6621, 0.0576], ["Ga", 0.8379, 0.0037, 0.0572], ["Ga", 0.6672, 0.1681, 0.0552], ["Ga", 0.8311, 0.4987, 0.056], ["Ga", 0.0033, 0.8351, 0.0558], ["Ga", 0.001, 0.3345, 0.056], ["N", 0.0, 0.5, 0.0695], ["N", 0.1667, 0.8333, 0.0695], ["N", 0.0, 0.0, 0.0695], ["N", 0.1667, 0.3333, 0.0695], ["N", 0.3333, 0.6667, 0.0695], ["N", 0.3333, 0.1667, 0.0695], ["N", 0.5, 0.5, 0.0695], ["N", 0.6667, 0.8333, 0.0695], ["N", 0.5, 0.0, 0.0695], ["N", 0.6667, 0.3333, 0.0695], ["N", 0.8333, 0.6667, 0.0695], ["N", 0.8333, 0.1667, 0.0695], ["Ga", 0.0, 0.5, 0.1115], ["Ga", 0.1667, 0.8333, 0.1115], ["Ga", 0.0, 0.0, 0.1115], ["Ga", 0.1667, 0.3333, 0.1115], ["Ga", 0.3333, 0.6667, 0.1115], ["Ga", 0.3333, 0.1667, 0.1115], ["Ga", 0.5, 0.5, 0.1115], ["Ga", 0.6667, 0.8333, 0.1115], ["Ga", 0.5, 0.0, 0.1115], ["Ga", 0.6667, 0.3333, 0.1115], ["Ga", 0.8333, 0.6667, 0.1115], ["Ga", 0.8333, 0.1667, 0.1115], ["N", 0.1667, 0.6667, 0.1253], ["N", 0.3333, 1.0, 0.1253], ["N", 0.1667, 0.1667, 0.1253], ["N", 0.3333, 0.5, 0.1253], ["N", 0.5, 0.8333, 0.1253], ["N", 0.5, 0.3333, 0.1253], ["N", 0.6667, 0.6667, 0.1253], ["N", 0.8333, 1.0, 0.1253], ["N", 0.6667, 0.1667, 0.1253], ["N", 0.8333, 0.5, 0.1253], ["N", 0.0, 0.8333, 0.1253], ["N", 1.0, 0.3333, 0.1253], ["Ga", 0.1667, 0.6667, 0.1673], ["Ga", 0.3333, 1.0, 0.1673], ["Ga", 0.1667, 0.1667, 0.1673], ["Ga", 0.3333, 0.5, 0.1673], ["Ga", 0.5, 0.8333, 0.1673], ["Ga", 0.5, 0.3333, 0.1673], ["Ga", 0.6667, 0.6667, 0.1673], ["Ga", 0.8333, 1.0, 0.1673], ["Ga", 0.6667, 0.1667, 0.1673], ["Ga", 0.8333, 0.5, 0.1673], ["Ga", 0.0, 0.8333, 0.1673], ["Ga", 1.0, 0.3333, 0.1673], ["N", 0.0, 0.5, 0.1811], ["N", 0.1667, 0.8333, 0.1811], ["N", 0.0, 0.0, 0.1811], ["N", 0.1667, 0.3333, 0.1811], ["N", 0.3333, 0.6667, 0.1811], ["N", 0.3333, 0.1667, 0.1811], ["N", 0.5, 0.5, 0.1811], ["N", 0.6667, 0.8333, 0.1811], ["N", 0.5, 0.0, 0.1811], ["N", 0.6667, 0.3333, 0.1811], ["N", 0.8333, 0.6667, 0.1811], ["N", 0.8333, 0.1667, 0.1811], ["Ga", 0.0, 0.5, 0.2231], ["Ga", 0.1667, 0.8333, 0.2231], ["Ga", 0.0, 0.0, 0.2231], ["Ga", 0.1667, 0.3333, 0.2231], ["Ga", 0.3333, 0.6667, 0.2231], ["Ga", 0.3333, 0.1667, 0.2231], ["Ga", 0.5, 0.5, 0.2231], ["Ga", 0.6667, 0.8333, 0.2231], ["Ga", 0.5, 0.0, 0.2231], ["Ga", 0.6667, 0.3333, 0.2231], ["Ga", 0.8333, 0.6667, 0.2231], ["Ga", 0.8333, 0.1667, 0.2231], ["N", 0.1667, 0.6667, 0.2368], ["N", 0.3333, 1.0, 0.2368], ["N", 0.1667, 0.1667, 0.2368], ["N", 0.3333, 0.5, 0.2368], ["N", 0.5, 0.8333, 0.2368], ["N", 0.5, 0.3333, 0.2368], ["N", 0.6667, 0.6667, 0.2368], ["N", 0.8333, 1.0, 0.2368], ["N", 0.6667, 0.1667, 0.2368], ["N", 0.8333, 0.5, 0.2368], ["N", 0.0, 0.8333, 0.2368], ["N", 1.0, 0.3333, 0.2368], ["H", 0.3333, 1.0, 0.2587], ["H", 0.1667, 0.1667, 0.2587], ["H", 0.3333, 0.5, 0.2587], ["H", 0.5, 0.8333, 0.2587], ["H", 0.6667, 0.6667, 0.2587], ["H", 0.6667, 0.1667, 0.2587], ["H", 0.8333, 0.5, 0.2587], ["H", 0.0, 0.8333, 0.2587], ["H", 1.0, 0.3333, 0.2587], ["O", 0.8616, 0.1495, 0.9633], ["O", 0.7392, 0.1198, 0.8633], ["Y", 0.868, 0.5141, 0.7991], ["La", 0.571, 0.2523, 0.7413], ["Y", 0.4934, 0.3576, 0.6686], ["Y", 0.3439, 0.5616, 0.7262], ["O", 0.9482, 0.1889, 0.7538], ["O", 0.4858, 0.3932, 0.7564], ["La", 0.7458, 0.2016, 0.9305], ["La", 0.6689, 0.0658, 0.678], ["Y", 0.9813, 0.3969, 0.7338], ["O", 0.4766, 0.1163, 0.6963], ["O", 0.9586, 0.6434, 0.913], ["O", 0.3284, 0.8997, 0.8485], ["O", 0.3053, 0.6381, 0.64], ["O", 0.4505, 0.6797, 0.8126], ["O", 0.0603, 0.7254, 0.8129], ["O", 0.8244, 0.641, 0.6441], ["O", 0.8776, 0.5048, 0.8536], ["Y", 0.7987, 0.1666, 0.7881], ["La", 0.206, 0.1975, 0.7713], ["O", 0.8125, 0.638, 0.7657], ["O", 0.0052, 0.4802, 0.6439], ["La", 0.4065, 0.7342, 0.8601], ["La", 0.5303, 0.1197, 0.856], ["La", 0.8961, 0.8574, 0.6659], ["O", 0.6795, 0.8364, 0.644], ["O", 0.197, 0.8186, 0.959], ["O", 0.198, 0.5304, 0.8501], ["O", 0.9974, 0.9978, 0.9602], ["O", 0.635, 0.3085, 0.9577], ["O", 0.5589, 0.5277, 0.9607], ["La", 0.4762, 0.5916, 0.9225], ["Y", 0.7605, 0.5326, 0.9397], ["La", 0.0886, 0.2092, 0.9296], ["O", 0.6414, 0.3264, 0.6427], ["O", 0.0348, 0.5774, 0.7623], ["O", 0.4815, 0.4993, 0.6392], ["Y", 0.4849, 0.6714, 0.6625], ["La", 0.7613, 0.9182, 0.8755], ["O", 0.1511, 0.939, 0.8976], ["O", 0.1681, 0.3875, 0.9619], ["O", 0.7395, 0.7311, 0.912], ["O", 0.2574, 0.7072, 0.8998], ["O", 0.5631, 0.0404, 0.8049], ["Y", 0.3138, 0.9993, 0.663], ["Y", 0.0444, 0.8481, 0.9361], ["O", 0.5536, 0.8393, 0.9055], ["O", 0.3142, 0.3658, 0.8077], ["Y", 0.438, 0.2435, 0.9197], ["O", 0.5233, 0.6014, 0.8692], ["O", 0.3298, 0.7797, 0.7694], ["O", 0.84, 0.284, 0.6947], ["Y", 0.6549, 0.5871, 0.7295], ["Y", 0.7304, 0.5877, 0.8682], ["O", 0.0199, 0.9455, 0.7565], ["La", 0.019, 0.2579, 0.6672], ["O", 0.188, 0.8555, 0.701], ["O", 0.92, 0.4748, 0.9635], ["O", 0.8537, 0.0374, 0.9142], ["Y", 0.5532, 0.8508, 0.7815], ["Y", 0.4018, 0.8842, 0.9298], ["Y", 0.1647, 0.6539, 0.6738], ["O", 0.5085, 0.0929, 0.9072], ["La", 0.117, 0.5533, 0.9371], ["O", 0.3832, 0.7401, 0.697], ["O", 0.7737, 0.3269, 0.7658], ["O", 0.8772, 0.044, 0.6921], ["Y", 0.846, 0.9776, 0.7374], ["Y", 0.5195, 0.531, 0.794], ["O", 0.3468, 0.0784, 0.7599], ["O", 0.3223, 0.3618, 0.9095], ["O", 0.0254, 0.0597, 0.6403], ["O", 0.08, 0.1926, 0.8687], ["La", 0.3852, 0.9138, 0.7279], ["O", 0.4757, 0.5268, 0.6969], ["O", 0.371, 0.6883, 0.9579], ["O", 0.1453, 0.0361, 0.8119], ["O", 0.6562, 0.4227, 0.7027], ["O", 0.4823, 0.981, 0.6431], ["O", 0.9511, 0.3573, 0.8101], ["O", 0.9094, 0.8314, 0.855], ["La", 0.7504, 0.8855, 0.9497], ["O", 0.3294, 0.1817, 0.643], ["O", 0.3692, 0.198, 0.8657], ["O", 0.8333, 0.7762, 0.7125], ["O", 0.2005, 0.4268, 0.7578], ["La", 0.3202, 0.3797, 0.8579], ["O", 0.6939, 0.557, 0.8205], ["Y", 0.8243, 0.4559, 0.6706], ["La", 0.1919, 0.5467, 0.7964], ["La", 0.2834, 0.9282, 0.8], ["O", 0.6295, 0.4257, 0.9018], ["O", 0.5429, 0.6728, 0.7549], ["La", 0.9583, 0.3326, 0.8608], ["O", 0.8197, 0.1705, 0.6405], ["O", 0.8496, 0.7226, 0.965], ["O", 0.7807, 0.9471, 0.7895], ["O", 0.1504, 0.8126, 0.6423], ["O", 0.304, 0.1554, 0.9569], ["O", 0.9775, 0.5811, 0.7032], ["O", 0.5692, 0.9919, 0.9616], ["La", 0.0821, 0.7134, 0.868], ["La", 0.9098, 0.8358, 0.8015], ["O", 0.1508, 0.4556, 0.6982], ["Y", 0.0017, 0.7374, 0.7352], ["Y", 0.1388, 0.0396, 0.8595], ["O", 0.9821, 0.3466, 0.9112], ["O", 0.6317, 0.9877, 0.7394]]}, "definitions": "The barrier for holes is the channel's valence edge less the insulator's, and that for electrons is the insulator's conduction edge less the channel's. By our own rule, the glass's valence edge passes over one filled level for every 20 anions, which in oxides usually puts it 0.2 to 0.7 eV under the highest, and with nitrogen can put it further. Its conduction edge passes over up to as many empty levels that are spread over fewer than ten atoms.", "notes_on_the_results": {"known_limit": "Against 12 measured cases on GaN and SiC, ten of this method's conduction edges were within about 0.8 eV, as often high as low. MgO's was about 3 eV too low, and that of an oxide of Al and Ti 1.5 eV too high. So a change in the barrier for electrons between insulators was no better than predicting none. "}, "run_times": ["r²SCAN and HSE06 on the channel's crystal (4 atoms): 11 s on 16 vCPUs (Intel Xeon).", "melt, quench and vibrations of the glass with PET-MAD, 6 runs (95 atoms): 1,310 to 1,797 s each on 4 vCPUs (AMD EPYC).", "r²SCAN relaxation of the glass in the DFT code, 6 runs (95 atoms): 314 to 618 s each on 16 vCPUs (AMD EPYC, Intel Xeon).", "levels of the glass in the DFT code, once with HSE06 and twice with dielectric-dependent PBE0, 6 runs (95 atoms): 247 to 301 s each on 16 vCPUs (AMD EPYC).", "melt and quench of the insulator on the channel with PET-MAD, 10 runs (277 atoms): 703 to 1,420 s each on 16 vCPUs (AMD EPYC, Intel Xeon).", "r²SCAN relaxation of the stack in the DFT code, 10 runs (367 atoms): 525 to 2,185 s each on 16 vCPUs (AMD EPYC, Intel Xeon)."]}